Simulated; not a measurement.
{"material": "amorphous Co₅₆Fe₂₃B₂₁", "nominal_atomic_percent": {"B": 21.0, "Co": 56.0, "Fe": 23.0}, "how_its_cells_were_made": "The learned potential PET-OMat-S 1.0 cooled 4 melts of about 100 atoms (starting temperature 2400 to 2800 K) at 66 to 77 K/ps, with its pressure corrected to DFT's, to 45% of their starting temperature, and then to 300 K in a few ps. VASP, in r²SCAN at one k-point, with collinear spin from a ferromagnetic start, then relaxed each glass's atoms and volume at 0 K. So fast a quench leaves more disorder than a real glass has, and the composition may really crystallise or unmix.", "cell": "Number 1 of 4. One cell's values scatter about the glass's.", "atoms_in_the_cell": {"B": 21, "Co": 55, "Fe": 23}, "structure": {"method": "A learned potential's quench, relaxed in r²SCAN by VASP.", "cubic_cell_side_angstrom": 9.953, "positions_angstrom": {"B": [[9.6, 7.22, 4.24], [8.21, 8.86, 1.49], [9.26, 2.05, 2.1], [1.19, 2.49, 4.8], [4.36, 9.71, 2.71], [5.77, 0.32, 9.92], [2.09, 8.19, 5.57], [7.42, 2.47, 8.6], [3.27, 5.05, 0.53], [5.75, 2.27, 7.47], [4.71, 4.79, 4.42], [2.74, 7.63, 8.65], [5.71, 6.85, 1.94], [1.25, 8.19, 1.63], [1.8, 3.77, 0.77], [8.28, 4.32, 6.3], [0.5, 2.49, 7.92], [8.43, 5.8, 1.03], [9.93, 9.38, 8.95], [6.8, 9.64, 6.15], [5.98, 3.34, 1.35]], "Co": [[3.33, 5.64, 8.58], [3.77, 8.72, 4.64], [3.78, 3.27, 1.27], [5.68, 2.42, 9.58], [3.24, 7.15, 6.79], [3.97, 1.2, 8.51], [8.18, 5.93, 8.66], [3.22, 6.14, 4.51], [0.14, 5.05, 0.13], [7.83, 0.52, 2.69], [5.54, 1.31, 1.92], [2.5, 2.16, 6.53], [0.96, 4.66, 4.21], [8.75, 9.43, 7.14], [1.04, 6.43, 5.68], [9.64, 8.77, 2.87], [0.14, 2.63, 0.26], [6.44, 1.68, 4.62], [7.09, 8.02, 7.7], [1.96, 9.0, 9.85], [4.89, 0.6, 6.23], [7.71, 3.91, 0.31], [6.94, 6.99, 0.32], [2.61, 4.65, 6.42], [7.8, 2.29, 6.56], [1.67, 7.63, 3.59], [6.56, 0.59, 8.04], [9.56, 7.71, 0.32], [8.3, 0.36, 4.94], [6.88, 5.13, 2.31], [3.87, 7.76, 2.53], [7.06, 6.06, 6.32], [4.73, 3.01, 5.84], [2.19, 9.86, 2.42], [4.03, 9.71, 0.75], [1.88, 3.63, 8.71], [1.01, 8.27, 7.61], [0.98, 5.88, 8.07], [9.01, 3.78, 8.23], [4.42, 5.35, 2.41], [1.91, 6.63, 0.41], [4.12, 1.27, 4.01], [4.83, 5.4, 6.31], [7.8, 8.0, 5.07], [6.67, 4.12, 4.91], [0.39, 3.79, 6.32], [6.14, 8.9, 1.58], [8.99, 1.24, 8.55], [9.4, 4.13, 2.2], [0.18, 0.97, 3.63], [4.71, 8.8, 8.49], [4.21, 3.58, 8.11], [9.12, 6.95, 6.8], [6.05, 9.36, 4.01], [1.43, 0.88, 8.47]], "Fe": [[2.43, 1.53, 0.55], [7.67, 1.45, 0.57], [0.05, 6.38, 2.35], [0.06, 0.31, 1.02], [9.0, 2.92, 4.47], [5.16, 3.25, 3.25], [2.11, 5.19, 2.29], [0.19, 1.25, 6.24], [1.38, 2.62, 2.59], [2.93, 9.54, 7.06], [5.51, 6.48, 8.26], [7.76, 7.27, 2.74], [5.77, 6.64, 4.13], [6.58, 4.2, 7.77], [8.53, 5.48, 4.44], [7.44, 2.88, 2.73], [4.26, 7.23, 0.32], [5.43, 4.93, 0.11], [7.79, 9.18, 9.53], [3.0, 3.49, 4.2], [0.22, 8.88, 5.31], [2.12, 0.41, 4.83], [5.35, 8.05, 6.18]]}}, "density": {"method": "The volume that VASP's r²SCAN gave after the learned potential's quench.", "known_error": "Against 31 measured amorphous metals it was 3% high on average, and its root-mean-square error in a change was 9%.", "g_per_cm3": 8.0}}